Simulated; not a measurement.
{"material": "Nb₃Os on α-Ga₂O₃(11-20)", "family": "contacts to zinc oxide and gallium oxide", "design": {"semiconductor": "alpha-Ga2O3", "face": "(11-20)", "contact": "Nb3Os"}, "name": "Nb₃Os on α-Ga₂O₃(11-20)", "semiconductor": "alpha-Ga2O3", "semiconductor_face": "(11-20)", "contact": "Nb3Os", "contact_structure": "relaxed from COD 1523064", "contact_space_group": "Pm-3n", "spin": "none, so any magnetic order is left out", "terminating_element": null, "segregated_element": null, "method": "Periodic cells of alternating semiconductor and contact, each with two interfaces and its own orientation of the contact, which takes the strain. The learned potential PET-MAD chose each cell's endings and arrangement. Our DFT code then relaxed all but the semiconductor's middle in r²SCAN (PAW, 480 eV). A barrier joins r²SCAN's Fermi level to the bulk's HSE06 band edges through the electrostatic potential in that middle, with spin–orbit coupling in the valence edge. It and the interface energy are means of the cell's two interfaces. The interface energy is against the bulk semiconductor and the strained contact, whose strain energy is the learned potential's, at the chemical potentials given, which are in the middle of any range that is left free, and against the pure element for any added atoms. That with no reservoir has each cell at the potentials that favour it least, of those that the two crystals allow. A relaxation has settled once its forces are under 0.12 eV/Å and the next step promises under 0.03 eV, or once they are under 0.35 eV/Å and two steps have gained under 0.03 eV.", "check_against_measurements": {"summary": "This method failed its comparison with measurements on such contacts. Against published electron barriers of 28 contacts on ZnO and β-Ga₂O₃, it was 0.57 eV off (root mean square), and 0.28 eV too low on average. The difference between two contacts was 0.75 eV off, which is worse than the 0.25 eV of predicting none, as it makes barriers vary with the metal far more than measured ones do. Compounds and interface energies are unchecked. That comparison came before the search was made to favour stoichiometric faces, and a rerun of most of its cases was still worse than predicting none. The calculated gaps of ZnO and β-Ga₂O₃ are only 2.50 and 4.19 eV, against a measured 3.35 (as quoted in Allen's thesis, University of Canterbury, 2008) and 4.88 (as quoted by Mock et al., Physical Review B 96, 245205, 2017), so hole barriers are probably too low. So these values are this method's, and aren't known to be a real contact's.", "properties": {}}, "notes": ["every interface is clean and at 0 K; the search lets the outer 3 to 4 Å of each crystal mix, which for a reactive metal can take up most or all of the contact, as that may be only 11 Å thick", "the search is short and can miss the lowest arrangement, and the barriers have no image lowering or band bending", "the k-mesh is shifted to leave out the zone's centre, so states at a band's very edge aren't sampled; a negative barrier means that the Fermi level lies in the band, and its size is rough", "VASP supplied the band edges' small steps from the k-mesh to the true extrema, and the spin–orbit shift", "in choosing the cells, any more or less O than a stoichiometric face has was priced at whichever end of the semiconductor's range of chemical potentials favours it least"], "caution": "Some of these results are doubtful; see the notes after them.", "electron_barrier_eV": 0.63, "hole_barrier_eV": 4.0, "hse06_band_gap_eV": 4.62, "interface_energy_J_per_m2": -1.52, "interface_energy_with_no_reservoir_J_per_m2": 0.71, "values_are": "means over the cells", "cells_without_a_result": 0, "barrier_standard_error_eV": 0.27, "barrier_standard_error_is": "from the 0.27 eV by which such a contact's cells usually scatter", "chemical_potentials_against_the_elements_eV": {"Ga": -2.59, "O": -1.72, "Nb": -0.2, "Os": -0.61}, "cells": [{"contact_face": "(110)", "contact_strains_percent": [6.6, -3.1], "area_angstrom2": 38.7, "formula": "Ga32Nb26O54Os8", "electron_barrier_eV": 0.63, "hole_barrier_eV": 4.0, "interface_energy_J_per_m2": -1.52, "k_mesh": [6, 4, 1], "largest_force_eV_per_angstrom": 0.039, "relaxation_settled": true, "thickest_mixed_layer_angstrom": 0.0, "contact_atoms": 34, "contact_atoms_over_3.6_angstrom_from_the_semiconductors": 20, "structure_from_the_learned_potential": {"lattice_angstrom": [[5.325, 0.0, 0.0], [0.659, 7.264, 0.0], [1.977, -2.092, 36.514]], "species": ["Nb", "Nb", "Os", "Os", "Nb", "Nb", "Nb", "Nb", "O", "O", "O", "O", "O", "O", "Ga", "Ga", "Ga", "Ga", "O", "O", "O", "O", "O", "O", "Ga", "Ga", "Ga", "Ga", "O", "O", "O", "O", "O", "O", "Ga", "Ga", "Ga", "Ga", "O", "O", "O", "O", "O", "O", "Ga", "Ga", "Ga", "Ga", "O", "O", "O", "O", "O", "O", "Ga", "Ga", "Ga", "Ga", "O", "O", "O", "O", "O", "O", "Ga", "Ga", "Ga", "Ga", "O", "O", "O", "O", "O", "O", "Ga", "Ga", "Ga", "Ga", "O", "O", "O", "O", "O", "O", "Ga", "Ga", "Ga", "Ga", "O", "O", "O", "O", "O", "O", "Nb", "Nb", "Nb", "Nb", "Os", "Os", "Nb", "Nb", "Nb", "Nb", "Nb", "Nb", "Os", "Os", "Nb", "Nb", "Nb", "Nb", "Nb", "Nb", "Os", "Os", "Nb", "Nb", "Nb", "Nb"], "cartesian_positions_angstrom": [[2.452, 6.545, -13.813], [4.563, 1.273, -13.792], [4.958, 5.688, -13.011], [2.027, 2.08, -12.958], [4.978, 3.132, -11.697], [2.255, 4.597, -11.695], [0.282, 0.083, -11.404], [2.94, 0.362, -11.278], [3.722, 4.038, -10.411], [2.348, 6.279, -10.318], [5.379, 1.716, -10.203], [2.75, 1.523, -9.646], [5.158, 6.606, -9.58], [0.998, 4.051, -9.929], [4.621, 4.695, -8.879], [1.368, 2.519, -8.82], [1.686, 6.274, -8.565], [4.28, 1.111, -8.637], [0.837, 0.735, -7.898], [4.789, 2.941, -7.983], [3.194, 5.432, -7.794], [0.52, 5.387, -7.313], [2.14, 2.92, -7.078], [3.539, 0.689, -6.956], [4.35, 6.18, -6.246], [1.662, 1.069, -6.196], [1.977, 4.635, -6.23], [4.053, 2.599, -6.236], [3.878, 4.352, -5.502], [2.431, 6.526, -5.513], [5.501, 1.826, -5.26], [2.833, 1.838, -4.742], [1.201, 4.335, -4.524], [5.114, 6.546, -4.528], [1.357, 2.582, -3.738], [4.298, 1.05, -3.738], [4.627, 4.682, -3.738], [1.687, 6.214, -3.738], [0.873, 0.713, -2.982], [4.781, 2.919, -2.982], [3.157, 5.448, -2.76], [5.819, 5.448, -2.225], [3.536, 0.713, -2.003], [2.119, 2.919, -2.003], [4.349, 6.214, -1.246], [1.965, 4.682, -1.246], [1.635, 1.05, -1.246], [4.019, 2.582, -1.246], [3.865, 4.345, -0.489], [2.449, 6.551, -0.489], [5.49, 1.816, -0.267], [2.827, 1.816, 0.267], [1.203, 4.345, 0.489], [5.111, 6.551, 0.489], [1.357, 2.582, 1.246], [4.298, 1.05, 1.246], [4.627, 4.682, 1.246], [1.687, 6.214, 1.246], [0.873, 0.713, 2.003], [4.781, 2.919, 2.003], [3.157, 5.448, 2.225], [0.494, 5.448, 2.76], [3.536, 0.713, 2.982], [2.119, 2.919, 2.982], [4.349, 6.214, 3.738], [1.965, 4.682, 3.738], [1.635, 1.05, 3.738], [4.019, 2.582, 3.738], [3.866, 4.339, 4.503], [2.447, 6.557, 4.503], [5.49, 1.816, 4.761], [2.828, 1.816, 5.275], [1.204, 4.328, 5.495], [5.108, 6.569, 5.495], [1.656, 6.264, 6.2], [4.654, 4.632, 6.201], [1.364, 2.547, 6.257], [4.289, 1.086, 6.26], [0.875, 0.719, 7.077], [4.78, 2.914, 7.081], [3.155, 5.444, 7.151], [5.815, 5.448, 7.716], [2.105, 2.883, 8.008], [3.548, 0.749, 8.008], [1.992, 4.666, 8.561], [4.312, 6.228, 8.564], [1.579, 1.06, 8.863], [4.074, 2.573, 8.869], [2.342, 6.473, 9.454], [3.974, 4.422, 9.475], [0.164, 1.811, 10.011], [2.828, 1.817, 10.287], [1.595, 4.187, 10.419], [4.701, 6.708, 10.423], [3.126, 5.463, 11.231], [5.785, 5.42, 11.466], [1.511, 2.53, 11.75], [4.147, 1.087, 11.751], [1.978, 7.252, 12.949], [4.314, 3.626, 12.957], [1.79, 4.454, 13.843], [4.522, 6.431, 13.847], [5.49, 1.81, 14.558], [2.826, 1.808, 14.624], [4.444, 4.52, 15.578], [1.862, 6.361, 15.581], [1.658, 3.609, 16.481], [4.654, 7.268, 16.484], [4.196, 2.709, 17.352], [1.457, 0.909, 17.356], [5.818, 5.438, 18.226], [3.153, 5.438, 18.304], [4.122, 0.906, 19.176], [1.536, 2.711, 19.18], [1.992, 7.264, 20.049], [4.32, 3.61, 20.044], [4.515, 6.353, 20.941], [1.773, 4.528, 20.962], [5.513, 1.814, 21.905], [2.844, 1.809, 21.95]]}, "structure_relaxed_in_r2scan": {"lattice_angstrom": [[5.325, 0.0, 0.0], [0.659, 7.264, 0.0], [2.018, -2.133, 36.529]], "species": ["Nb", "Nb", "Os", "Os", "Nb", "Nb", "Nb", "Nb", "O", "O", "O", "O", "O", "O", "Ga", "Ga", "Ga", "Ga", "O", "O", "O", "O", "O", "O", "Ga", "Ga", "Ga", "Ga", "O", "O", "O", "O", "O", "O", "Ga", "Ga", "Ga", "Ga", "O", "O", "O", "O", "O", "O", "Ga", "Ga", "Ga", "Ga", "O", "O", "O", "O", "O", "O", "Ga", "Ga", "Ga", "Ga", "O", "O", "O", "O", "O", "O", "Ga", "Ga", "Ga", "Ga", "O", "O", "O", "O", "O", "O", "Ga", "Ga", "Ga", "Ga", "O", "O", "O", "O", "O", "O", "Ga", "Ga", "Ga", "Ga", "O", "O", "O", "O", "O", "O", "Nb", "Nb", "Nb", "Nb", "Os", "Os", "Nb", "Nb", "Nb", "Nb", "Nb", "Nb", "Os", "Os", "Nb", "Nb", "Nb", "Nb", "Nb", "Nb", "Os", "Os", "Nb", "Nb", "Nb", "Nb"], "cartesian_positions_angstrom": [[2.418, 6.548, -13.814], [4.523, 1.273, -13.79], [4.929, 5.718, -13.001], [1.982, 2.108, -12.963], [4.92, 3.155, -11.711], [2.278, 4.57, -11.688], [0.246, 0.08, -11.38], [2.869, 0.41, -11.289], [3.702, 4.04, -10.368], [2.336, 6.275, -10.316], [5.353, 1.716, -10.175], [2.73, 1.511, -9.61], [5.168, 6.596, -9.517], [0.985, 4.058, -9.901], [4.626, 4.704, -8.879], [1.346, 2.514, -8.823], [1.67, 6.265, -8.568], [4.274, 1.108, -8.632], [0.832, 0.723, -7.872], [4.78, 2.94, -7.961], [3.184, 5.432, -7.767], [0.52, 5.387, -7.268], [2.132, 2.911, -7.044], [3.541, 0.695, -6.925], [4.352, 6.177, -6.249], [1.662, 1.069, -6.201], [1.977, 4.637, -6.232], [4.05, 2.6, -6.238], [3.872, 4.348, -5.475], [2.44, 6.533, -5.481], [5.498, 1.827, -5.235], [2.832, 1.835, -4.713], [1.205, 4.34, -4.501], [5.113, 6.543, -4.505], [1.357, 2.582, -3.738], [4.298, 1.05, -3.738], [4.627, 4.682, -3.738], [1.687, 6.214, -3.738], [0.873, 0.713, -2.982], [4.781, 2.919, -2.982], [3.157, 5.448, -2.76], [5.819, 5.448, -2.225], [3.536, 0.713, -2.003], [2.119, 2.919, -2.003], [4.349, 6.214, -1.246], [1.965, 4.682, -1.246], [1.635, 1.05, -1.246], [4.019, 2.582, -1.246], [3.865, 4.345, -0.489], [2.449, 6.551, -0.489], [5.49, 1.816, -0.267], [2.827, 1.816, 0.267], [1.203, 4.345, 0.489], [5.111, 6.551, 0.489], [1.357, 2.582, 1.246], [4.298, 1.05, 1.246], [4.627, 4.682, 1.246], [1.687, 6.214, 1.246], [0.873, 0.713, 2.003], [4.781, 2.919, 2.003], [3.157, 5.448, 2.225], [0.494, 5.448, 2.76], [3.536, 0.713, 2.982], [2.119, 2.919, 2.982], [4.349, 6.214, 3.738], [1.965, 4.682, 3.738], [1.635, 1.05, 3.738], [4.019, 2.582, 3.738], [3.866, 4.344, 4.485], [2.445, 6.554, 4.487], [5.492, 1.822, 4.735], [2.837, 1.821, 5.253], [1.195, 4.324, 5.467], [5.108, 6.577, 5.466], [1.656, 6.266, 6.198], [4.645, 4.632, 6.203], [1.371, 2.55, 6.252], [4.292, 1.087, 6.275], [0.882, 0.729, 7.036], [4.794, 2.915, 7.073], [3.141, 5.408, 7.139], [5.787, 5.466, 7.666], [2.132, 2.901, 7.977], [3.547, 0.731, 7.987], [1.918, 4.662, 8.538], [4.281, 6.216, 8.588], [1.634, 1.071, 8.843], [4.135, 2.607, 8.92], [2.349, 6.449, 9.356], [4.141, 4.443, 9.567], [0.221, 1.767, 9.981], [2.893, 1.836, 10.249], [1.588, 4.146, 10.365], [4.618, 6.728, 10.441], [2.902, 5.566, 11.227], [5.524, 5.209, 11.369], [1.594, 2.463, 11.749], [4.199, 1.059, 11.75], [1.954, 7.214, 12.954], [4.277, 3.585, 12.992], [1.75, 4.433, 13.807], [4.525, 6.41, 13.816], [5.474, 1.774, 14.615], [2.815, 1.778, 14.67], [4.407, 4.488, 15.56], [1.866, 6.307, 15.581], [1.642, 3.581, 16.472], [4.634, 7.227, 16.472], [4.204, 2.667, 17.369], [1.423, 0.87, 17.366], [5.801, 5.402, 18.228], [3.141, 5.404, 18.319], [4.087, 0.873, 19.176], [1.537, 2.678, 19.162], [1.981, 7.234, 20.067], [4.306, 3.574, 20.064], [4.541, 6.321, 20.96], [1.763, 4.493, 20.973], [5.5, 1.77, 21.882], [2.825, 1.791, 21.923]]}}], "notes_on_the_results": {"notes": ["in cell 1 the two interfaces together hold much more O than the semiconductor's formula gives, as the search could add and remove atoms; a real contact with less O to draw on could have another barrier", "a negative interface energy may mean that the two crystals gain by reacting, or may come from where a free chemical potential was put in its range. The barrier is that of the arrangements found, and another search could give a different one", "the search could add or remove atoms at the chemical potentials given, as if from a reservoir, and the interface energy includes what that gained; had the two crystals been their only source, with pure elements left over, the same cells would give 0.71 J/m², or less if those elements reacted in turn"]}, "run_times": ["structure search with the learned potential PET-MAD (120 atoms): 442 s on 16 vCPUs (Intel Xeon).", "r²SCAN relaxation in our DFT code (120 atoms): 455 s on 16 vCPUs (Intel Xeon).", "r²SCAN single point in our DFT code (120 atoms): 897 s on 16 vCPUs (Intel Xeon)."]}